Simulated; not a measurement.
{"formula": "C10H10CuN2O6P2", "space_group": "P-1", "property": "relaxed structure and formation energy", "method": {"name": "r²SCAN+rVV10", "program": "dft", "known_error": "On molecular and organic crystals with hydrogen in our tests, none with a Hubbard U, it put 14 formation energies 0.1 eV per atom below their measured enthalpies, and made volumes 5% too small, on average. Its competing phases and elements may have used any of our builds. Put on one zero, their energies agreed within 0.13 meV per atom in nine of ten, but about one magnetic run in fifty ended in another state."}, "notes": ["The hull is built from a list of measured and predicted phases of these elements, in the same method. Most of those were relaxed by a learned potential and then loosely by DFT, which in a few left the potential's cell as it was.", "In our tests the cohesive energies of 22 transition metals missed by 0.4 eV per atom on average, and a compound carries its elements' errors in proportion.", "The formation energy leaves out zero-point energy, which matters with so much hydrogen.", "The cohesive energy is relative to free atoms, and not to free molecules.", "An organic compound can lie far above the hull and still keep, since its bonds change only over high barriers.", "The groups are judged by their atoms' distances, and leave out bonds to metals.", "A label such as N1 counts that element's sites, in the structure's order.", "The formation energy is relative to N₂ molecules, H₂ molecules, fcc Cu, graphite, black P (measured enthalpies usually start from red P or else from white P, which lies higher) and O₂ molecules.", "Our list of phases has no other structure of this formula, so none was compared.", "r²SCAN binds monovalent Cu in oxides too weakly against divalent Cu and the metal, by about 0.1 eV for each Cu atom in our test against measurement. So it makes Cu₂O unstable against CuO and Cu, though the real one is stable.", "Without a U, the gap in r²SCAN+rVV10 of a compound with moments on an open d shell can be several times too narrow.", "r²SCAN+rVV10 can choose the wrong magnetic order, or give one to a crystal that really has none."], "caution": "Some of these results are doubtful; see the notes after them.", "values": {"formation_energy_eV_per_atom": -0.58, "energy_above_hull_meV_per_atom": 215, "cohesive_energy_eV_per_atom": 5.04, "band_gap_eV": 1.91, "gap_is_direct": false, "least_direct_gap_eV": 2.07, "density_g_per_cm3": 1.99, "volume_Å3_per_atom": 10.22, "magnetic_order": "ferromagnetic", "kind_of_order_is_decided_in_this_method": false, "net_moment_μB_per_formula_unit": 1.0, "covalent_groups_of_non_metals_per_formula_unit": {"C5H5NO3P": 2}, "dimensions_of_bonding": 0, "is_polar": false, "nearest_neighbours_Å": {"H–O": 1.01, "H–C": 1.08, "N–C": 1.34, "P–O": 1.49, "Cu–O": 1.95}, "neighbours": {"N1 and N2": "2 C at 1.34 to 1.35 Å (119 to 120° apart) and 1 Cu at 1.98 Å", "H1, H2, H5, H6, H7, H8, H9 and H10": "1 C at 1.08 Å", "H3": "1 O at 1.01 Å, facing 1 O at 1.55 Å (O–H···O 165°)", "H4": "1 O at 1.03 Å, facing 1 O at 1.46 Å (O–H···O 177°)", "Cu": "4 O (2 at 1.95 to 2.00, 1 at 2.40 and 1 at 2.75 Å) and 2 N at 1.98 Å [CuO₄N₂ octahedron, uneven bonds, angles 83 to 94°]", "C1 and C2": "1 N at 1.35 Å, 1 C at 1.38 to 1.39 Å (N–C–C 121°) and 1 P at 1.82 Å", "C3, C4, C7, C8, C9 and C10": "1 H at 1.08 Å and 2 C at 1.38 to 1.39 Å (C–C–C 119°)", "C5 and C6": "1 H at 1.08 Å, 1 N at 1.34 Å and 1 C at 1.39 Å (N–C–C 122°)", "P1 and P2": "3 O at 1.49 to 1.57 Å and 1 C at 1.82 Å", "O1": "1 P at 1.50 Å and 1 Cu at 2.40 Å (P–O–Cu 134°)", "O2": "1 P at 1.53 Å and 2 Cu at 2.00 and 2.75 Å", "O3": "1 P at 1.52 Å and 1 Cu at 1.95 Å (P–O–Cu 118°)", "O4": "1 H at 1.46 Å (bonded to another atom) and 1 P at 1.49 Å", "O5 and O6": "1 H at 1.01 to 1.03 Å and 1 P at 1.57 Å"}, "shortest_distances_of_other_pairs_Å": {"Cu–C": 2.83, "Cu–P": 2.91, "Cu–Cu": 3.59}, "lowest_mixture_of_other_formulas": [{"formula": "(NH4)4P4O12", "space_group": "Cmce", "share_of_atoms": 0.581, "formation_energy_eV_per_atom": -1.334, "structure_is_from": "the Materials Project"}, {"formula": "C", "share_of_atoms": 0.306}, {"formula": "CH4", "space_group": "I-43m", "share_of_atoms": 0.081, "formation_energy_eV_per_atom": -0.258, "structure_is_from": "the Materials Project"}, {"formula": "Cu", "share_of_atoms": 0.032}], "energy_above_that_mixture_meV_per_atom": 215}, "structure": {"cell": {"a": 8.279, "b": 8.699, "c": 10.471, "alpha": 66.65, "beta": 69.83, "gamma": 70.95}, "sites": [["N", "2i", 0.1505, 0.1509, 0.0945], ["N", "2i", 0.1588, 0.5331, 0.1627], ["H", "2i", 0.1121, 0.2108, 0.475], ["H", "2i", 0.1518, 0.7664, 0.3522], ["H", "2i", 0.2208, 0.3049, 0.6823], ["H", "2i", 0.2347, 0.8658, 0.6332], ["H", "2i", 0.351, 0.2798, -0.0046], ["H", "2i", 0.3792, 0.6289, 0.0419], ["H", "2i", 0.4276, 0.2079, 0.4319], ["H", "2i", 0.453, 0.7929, 0.3238], ["H", "2i", 0.4335, 0.5791, 0.7896], ["H", "2i", 0.4432, 0.9441, 0.8606], ["Cu", "2i", 0.0064, 0.6862, 0.031], ["C", "2i", 0.0818, 0.421, 0.2827], ["C", "2i", 0.0935, 0.0098, 0.1917], ["C", "2i", 0.1751, 0.3027, 0.3815], ["C", "2i", 0.1999, 0.8789, 0.2752], ["C", "2i", 0.3133, 0.1648, 0.0772], ["C", "2i", 0.3278, 0.5336, 0.1395], ["C", "2i", 0.3517, 0.3009, 0.3568], ["C", "2i", 0.3685, 0.8939, 0.2589], ["C", "2i", 0.4258, 0.0392, 0.1579], ["C", "2i", 0.429, 0.4187, 0.2342], ["P", "2i", 0.1306, 0.989, 0.7975], ["P", "2i", 0.1494, 0.5544, 0.7035], ["O", "2i", 0.1419, 0.1551, 0.8024], ["O", "2i", 0.155, 0.4765, 0.8616], ["O", "2i", 0.1795, 0.8291, 0.9194], ["O", "2i", 0.209, 0.7176, 0.6155], ["O", "2i", 0.2448, 0.9722, 0.6474], ["O", "2i", 0.2537, 0.4192, 0.6223]], "relaxed_in": "r²SCAN+rVV10", "before_relaxation": {"source": "a measured one from the Crystallography Open Database", "space_group": "P-1", "cell": {"a": 8.405, "b": 8.751, "c": 10.632, "alpha": 66.67, "beta": 72.57, "gamma": 70.69}, "sites": [["N", "2i", 0.1556, 0.1444, 0.095], ["N", "2i", 0.1631, 0.5356, 0.1611], ["H", "2i", 0.1377, 0.231, 0.4574], ["H", "2i", 0.1644, 0.7866, 0.3483], ["H", "2i", 0.2028, 0.3259, 0.6791], ["H", "2i", 0.2182, 0.8777, 0.6521], ["H", "2i", 0.3521, 0.2477, 0.0151], ["H", "2i", 0.376, 0.6109, 0.0629], ["H", "2i", 0.4245, 0.2272, 0.4214], ["H", "2i", 0.44, 0.8078, 0.3239], ["H", "2i", 0.4553, 0.5776, 0.7788], ["H", "2i", 0.4637, 0.9618, 0.8475], ["Cu", "2i", 0.0069, 0.6904, 0.03], ["C", "2i", 0.0943, 0.4233, 0.2786], ["C", "2i", 0.1012, 0.008, 0.1923], ["C", "2i", 0.1881, 0.307, 0.3777], ["C", "2i", 0.2045, 0.8795, 0.2805], ["C", "2i", 0.3143, 0.1533, 0.0825], ["C", "2i", 0.3283, 0.5331, 0.1428], ["C", "2i", 0.358, 0.3054, 0.3562], ["C", "2i", 0.3679, 0.8924, 0.2655], ["C", "2i", 0.4249, 0.0294, 0.1648], ["C", "2i", 0.4301, 0.4211, 0.2368], ["P", "2i", 0.1195, 0.9879, 0.8003], ["P", "2i", 0.1318, 0.5511, 0.7126], ["O", "2i", 0.1288, 0.1525, 0.8041], ["O", "2i", 0.1441, 0.4703, 0.8662], ["O", "2i", 0.1708, 0.8282, 0.9204], ["O", "2i", 0.1834, 0.7148, 0.6301], ["O", "2i", 0.2241, 0.9702, 0.6572], ["O", "2i", 0.2324, 0.4201, 0.6335]]}}, "measured": ["Measured at an unlisted temperature: a = 8.405 Å, b = 8.751 Å, c = 10.632 Å, α = 66.67°, β = 72.57° and γ = 70.69° (Ma et al., Dalton transactions, 2006; COD 7007096). The relaxed volume is 4.6% smaller. In the measured cell, the relaxed fractional coordinates put every atom but H within 0.23 Å of its measured place, and every H within 0.30 Å. A measured place of H is often rough, above all where it was found with X-rays, which hardly see H and put it too near the atom that it is bonded to."], "notes_on_the_results": {"notes": ["DFT reaches this structure both by itself and after a learned potential has taken the relaxation's first steps. No distortion of lower symmetry was looked for, except any that an order of spins or orbitals brings, so the crystal may be unstable against one.", "Another state ties with parallel spins, which are shown by convention.", "The lowest orders that were compared lie within 1 meV per magnetic atom of each other, so in this method the crystal would order only below about 10 K, if at all, unless other pairs of spins couple more strongly.", "Through its 2 N and 4 O, Cu shares an edge with 1 Cu, and corners with 4 P. Through its 3 O, each P shares corners with 2 Cu. That count leaves out C.", "The strongest bonds, judged by their lengths, form separate Cu₂C₂₀P₄O₁₂N₄H₂₀ groups, and the shortest contact between those is H–O at 1.46 Å. Between atoms other than H it is O–O at 2.49 Å.", "The magnetic order is undecided, since the lowest states are too close to rank with confidence.", "The gap depends on the order: in r²SCAN+rVV10 and on the same k-points, another state, with opposed spins and no net moment, has a gap that is 0.07 eV wider.", "The band gap runs from the top of the valence bands at Γ in the majority spin to the bottom of the conduction bands at the zone-boundary point k = (0.5, 0, 0.5) in the other. The least direct gap within one spin lies at the zone-boundary point k = (0.5, 0, 0.5). Here k is in the reciprocal axes of the conventional cell."]}, "run_times": {"relaxation_and_ground_state": ["The learned potential PET-MAD, first guess at the structure, which DFT may not use (62 atoms): 25 s on 4 vCPUs (Intel Xeon).", "r²SCAN+rVV10 single point, 26 runs: from 7 s (62 atoms, 12 k-points, light settings) to 32 s (62 atoms, 12 k-points, spin-polarised, light settings) on 16 vCPUs, summing to 7.6 min.", "r²SCAN+rVV10 relaxation, 7 runs (spin-polarised): from 24 s (62 atoms, 3×3×3 k-mesh, 2 steps) to 3.0 min (124 atoms, 48 k-points, 2 steps) on 16 vCPUs, summing to 8.6 min.", "r²SCAN+rVV10 single point with band energies, 2 runs (62 atoms, 96 k-points, spin-polarised): 63 s (bands at 22 k-points) and 97 s (bands at 77 k-points) on 16 vCPUs (AMD EPYC).", "Together these used 5.1 vCPU-hours."]}}